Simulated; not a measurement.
{"formula": "Ti2Rh5Si", "space_group": "Pbam", "property": "electric field gradients and quadrupole couplings", "method": {"name": "r²SCAN", "program": "dft", "known_error": "In our tests on 74 crystals, 83 quadrupole couplings of various elements lay typically 10% from the measured ones, and within 25% four times in five, though small ones can be far off."}, "notes": ["The gradients are for atoms at rest. Vzz is the tensor's principal value of largest size. A coupling is the size of eQVzz/h, for the isotope's tabulated quadrupole moment Q (Stone, IAEA, INDC(NDS)-0833, 2021). A site's number counts its element's sites in the structure's order."], "caution": "Some of these results are doubtful; see the notes after them.", "structure": {"cell": {"a": 5.35, "b": 10.444, "c": 3.918}, "sites": [["Ti", "4g", 0.1747, 0.1405, 0], ["Rh", "2b", 0, 0, 0.5], ["Rh", "4g", 0.1836, 0.3952, 0], ["Rh", "4h", 0.0773, 0.7399, 0.5], ["Si", "2d", 0, 0.5, 0.5]], "relaxed_in": "r²SCAN", "starting_structure": "a calculated one from the Alexandria database"}, "values": {"sites": {"Ti": {"Vzz_1e21_V_per_m2": -1.22, "asymmetry": 0.12, "Vzz_axis": "at 50° to its shortest bond (to Rh)", "isotope": "49Ti", "quadrupole_coupling_size_MHz": 7.29, "highest_NQR_line_MHz": 1.56}, "Rh1": {"Vzz_1e21_V_per_m2": -5.35, "asymmetry": 0.52}, "Rh2": {"Vzz_1e21_V_per_m2": -3.73, "asymmetry": 0.51}, "Rh3": {"Vzz_1e21_V_per_m2": -5.02, "asymmetry": 0.81}, "Si": {"Vzz_1e21_V_per_m2": 2.7, "asymmetry": 0.39}}}, "ground_state": {"method": "r²SCAN", "program": "dft", "energy_above_hull_meV_per_atom": 0, "magnetic_order": "none"}, "notes_on_the_results": {"notes": ["Among the atoms of Ti, Vzz lies along 2 different directions.", "At Rh1, Rh2, Rh3 and Si, a coarser mesh of k-points may change the gradient by up to a quarter, or by 0.04 × 10²¹ V/m² where it is small.", "Where the asymmetry is near 1, Vzz's sign and axis say little."]}, "run_times": {"this_property": ["r²SCAN single point with electric field gradients, 2 runs (16 atoms): 13 s (420 k-points) and 26 s (864 k-points) on 16 vCPUs (AMD EPYC)."]}}